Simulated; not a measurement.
{"formula": "SmOCl", "space_group": "P4/nmm", "property": "electric field gradients and quadrupole couplings", "method": {"name": "r²SCAN", "program": "our DFT code", "known_error": "In our tests on 74 crystals, 83 quadrupole couplings of various elements lay typically 10% from the measured ones, and within 25% four times in five, though small ones can be far off."}, "notes": ["The gradients are for atoms at rest. Vzz is the tensor's principal value of largest size. A coupling is the size of eQVzz/h, for the isotope's tabulated quadrupole moment Q (Stone, IAEA, INDC(NDS)-0833, 2021).", "Any hyperfine field from the 4f moments of Sm is left out.", "The remaining notes are on the crystal's structure and ground state.", "Sm is calculated as trivalent, with its 4f electrons held in the core, so their moment and levels are left out. Its PAW file is pslibrary's, regenerated with an added f projector that was set by agreement with VASP.", "The gap in r²SCAN is usually too narrow, but the 4f levels that are left out, above all Pr's and Tb's, can really lie inside a wide gap, and make the real one narrower still."], "caution": "The crystal's structure or ground state is in some doubt; see the notes after the results.", "structure": {"origin_choice": 2, "cell": {"a": 3.985, "c": 6.743}, "sites": [["Sm", "2c", 0.25, 0.25, 0.1719], ["O", "2a", 0.75, 0.25, 0], ["Cl", "2c", 0.25, 0.25, 0.6285]], "relaxed_in": "r²SCAN", "starting_structure": "a measured one from the Crystallography Open Database"}, "values": {"sites": {"Sm": {"Vzz_1e21_V_per_m2": null}, "O": {"Vzz_1e21_V_per_m2": 0.173, "asymmetry": 0.0, "isotope": "17O", "quadrupole_coupling_size_MHz": 0.107, "highest_NQR_line_MHz": 0.032}, "Cl": {"Vzz_1e21_V_per_m2": -0.39, "asymmetry": 0.0, "Vzz_axis": "along c (towards a neighbouring Sm)", "isotope": "35Cl", "quadrupole_coupling_size_MHz": 0.774, "highest_NQR_line_MHz": 0.387}}}, "ground_state": {"method": "r²SCAN", "program": "our DFT code", "energy_above_hull_meV_per_atom": 0, "magnetic_order_without_4f_moments": "none"}, "notes_on_the_results": {"notes": ["In 10²¹ V/m², Vzz comes out as +8.53 (asymmetry 0.00) at Sm. That isn't given as a value, since the 4f electrons are frozen as a round shell, which leaves out their own gradient.", "By Löwdin's projections, Cl's p orbital along the axis of Vzz holds 1.83 electrons, and the two across it 1.84 each on average. These counts move charge from anions to cations, so they compare only between sites with like neighbours, and to about 0.03 electron. In our tests an imbalance of under 0.2 electron followed the gradient poorly.", "The remaining notes are on the crystal's structure and ground state.", "Only estimates put some other structures of this formula higher, so one may still be lower. They rest partly on a stored DFT result in VASP's r²SCAN, shifted by a fit to the scale of our DFT code's r²SCAN, and partly on a structure that a learned potential relaxed, and DFT didn't."]}, "run_times": {"this_property": ["Our DFT code, r²SCAN single point with electric field gradients (6 atoms, 384 k-points): 5 s on 4 vCPUs (AMD EPYC).", "Our DFT code, r²SCAN single point (6 atoms, 384 k-points): 7 s on 4 vCPUs (AMD EPYC).", "Together these used 48 vCPU-seconds."]}}